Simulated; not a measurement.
{"formula": "Na3HoCl6", "space_group": "P2_1/c", "property": "surface energy and band edges", "of": {"face": "(0 1 0)", "termination": "Cl, with Cl at 0.92 Å beneath it as cut"}, "method": {"name": "r²SCAN+rVV10 on a slab, with HSE06 for the band edges that are marked so", "program": "our DFT code", "known_error": "In our tests on ten faces, ionisation energies were on average 0.4 eV off in HSE06 and 0.8 in r²SCAN, and up to 1.1 and 1.7 too low (MgO), and seven faces' affinities 0.3 and 0.4 eV off on average, and up to 0.9 and 1.2; the surface energy is untested."}, "notes": ["The band edges are the crystal's own, and leave out the face's states in the gap.", "The cut isn't flat, but goes round some atoms.", "The cut breaks 15.0 Na–Cl (2.69 to 3.14 Å) bonds per nm², for the two new faces together.", "The band edges leave out the 4f levels of Ho, which may really lie in the gap and set the ionisation energy or the affinity.", "The slab is bare and stoichiometric. A learned potential (PET-OMat) chose its cut and starting positions, from which r²SCAN+rVV10 relaxed it, with its middle held. A reconstruction may have been missed.", "The remaining notes are on the crystal's structure and ground state.", "Ho is calculated as trivalent, with its 4f electrons held in the core, so their moment and levels are left out. Its PAW file is pslibrary's, regenerated with an added f projector that was set by agreement with VASP.", "The gap in r²SCAN+rVV10 is usually too narrow, but the 4f levels that are left out, above all Pr's and Tb's, can really lie inside a wide gap, and make the real one narrower still."], "caution": "The crystal's structure or ground state is in some doubt; see the notes after the results.", "structure": {"cell": {"a": 6.688, "b": 7.215, "c": 11.913, "beta": 122.94}, "sites": [["Na", "2a", 0, 0, 0], ["Na", "4e", 0.2079, 0.0884, 0.7422], ["Ho", "2d", 0.5, 0, 0.5], ["Cl", "4e", 0.1129, 0.1799, 0.4316], ["Cl", "4e", 0.2529, 0.8074, 0.921], ["Cl", "4e", 0.4052, 0.0614, 0.2583]], "relaxed_in": "r²SCAN+rVV10", "starting_structure": "a measured one from the Crystallography Open Database", "slab": {"atoms": 60, "thickness_A": 21.6, "surface_cell": {"a": 6.69, "b": 10.0, "gamma": 91.2}}}, "values": {"surface_energy_J_per_m2": 0.32, "ionisation_energy_eV": 8.05, "electron_affinity_eV": 2.1, "ionisation_energy_hse06_eV": 8.62, "electron_affinity_hse06_eV": 1.83, "gap_at_face_eV": 5.61, "filled_surface_states_above_valence_top_eV": 0.33, "tensile_surface_stress_averaged_over_directions_N_per_m": 0.1, "outer_atoms_move_out_from_slab_middle_A": {"Cl": -0.18}}, "ground_state": {"method": "r²SCAN+rVV10", "program": "our DFT code", "energy_above_hull_meV_per_atom": 4, "magnetic_order_without_4f_moments": "none"}, "notes_on_the_results": {"notes": ["The remaining notes are on the crystal's structure and ground state.", "Its volume ends 5% smaller than in the measured structure from which it began, which is beyond the usual error."]}, "run_times": {"this_property": ["The learned potential PET-OMat, first guess at the structure, which DFT may not use (20 atoms): 13 s on 4 vCPUs (AMD EPYC).", "The learned potential PET-OMat, screening and relaxations of candidate slabs, 3 runs (at most 128 atoms): from 87 s (1 face) to 15 min (15 faces) on 16 vCPUs (AMD EPYC), summing to 18 min.", "Our DFT code, r²SCAN+rVV10 relaxation in a fixed cell, 8 runs (cell with vacuum): from 27 s (40 atoms, 6 k-points, 5 steps) to 53 s (60 atoms, 6 k-points, 7 steps) on 16 vCPUs (AMD EPYC), summing to 5.4 min.", "Our DFT code, r²SCAN+rVV10 single point, 14 runs: from 7 s (20 atoms, 36 k-points) to 41 s (60 atoms, 9 k-points, cell with vacuum) on 16 vCPUs (AMD EPYC), summing to 4.7 min.", "Our DFT code, r²SCAN+rVV10 single point (20 atoms, 3×3×3 k-mesh): 15 s on 4 vCPUs (AMD EPYC).", "Our DFT code, r²SCAN+rVV10 single point with band energies, 4 runs (60 atoms, 9 k-points, cell with vacuum): from 61 s (bands at 16 k-points) to 76 s (bands at 17 k-points) on 16 vCPUs (AMD EPYC), summing to 4.4 min.", "Our DFT code, r²SCAN+rVV10 single point with band energies, 2 runs (20 atoms, bands at 1 k-point): 13 s (12 k-points) and 13 s (18 k-points) on 4 vCPUs (AMD EPYC).", "Our DFT code, HSE06 single point with band energies (20 atoms, 12 k-points, bands at 3 k-points): 1.7 min on 16 vCPUs (AMD EPYC).", "Our DFT code, HSE06 single point, 4 runs (40 atoms, 4 k-points, cell with vacuum): 12 to 18 min each on 16 vCPUs (AMD EPYC), summing to 61 min.", "Together these used 25 vCPU-hours.", "These runs were for 4 cuts of its faces together."]}}